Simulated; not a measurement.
{"formula": "Ba2PuRuO6", "space_group": "Fm-3m", "property": "relaxed structure and formation energy", "method": {"name": "r²SCAN", "program": "dft", "known_error": "On compounds of Pa to Cm in our tests, with or without rVV10, it missed over 50 measured formation enthalpies by 0.07 to 0.08 eV per atom and 147 volumes by 2.2% on average."}, "notes": ["A learned potential took the relaxation's first steps, and DFT finished it. No distortion of lower symmetry was looked for, except any that an order of spins or orbitals brings, so the crystal may be unstable against one.", "The values with spin–orbit coupling rest on a further run, with no atom moved and the spins started along c. All the others leave it out. With Pa to Cm we haven't tested the coupling's effect on the formation energy against measurement, and it can differ much between functionals and between programs.", "The hull is built from a list of measured and predicted phases of these elements, in the same method. Most of those were relaxed by a learned potential and then loosely by DFT, which in a few left the potential's cell as it was.", "In our tests the cohesive energies of 22 transition metals missed by 0.4 eV per atom on average, and a compound carries its elements' errors in proportion.", "In our tests the cohesive energies of Th to Cm missed by up to 1 eV per atom.", "The density takes Pu's mass number as 244.", "The states at the Fermi level are averaged over about 0.1 eV.", "Our list of phases has no other structure of this formula, so none was compared.", "A partly filled 5f shell has several states in r²SCAN, and a calculation can end in one that is up to 0.1 eV per atom above the lowest, with another gap and another ranking of the magnetic orders.", "The moments on plutonium are the spins alone, without the orbital moment, which opposes the spin and is usually as large or larger. The real moments on plutonium, and their order, may be quite different, or they may vanish.", "Plutonium has no stable isotope, so this crystal is radioactive.", "Without a U, r²SCAN can turn an insulating oxide or halide with moments into a metal.", "The magnetic orders were compared without spin–orbit coupling, which is strong on Ru, and can change which is lowest.", "r²SCAN can give a metal moments that are too large, or that the real one lacks, and can choose the wrong order."], "caution": "Some of these results are doubtful; see the notes after them.", "structure": {"cell": {"a": 8.359}, "sites": [["Ba", "8c", 0.25, 0.25, 0.25], ["Pu", "4a", 0, 0, 0], ["Ru", "4b", 0.5, 0.5, 0.5], ["O", "24e", 0.2603, 0, 0]], "relaxed_in": "r²SCAN", "before_relaxation": {"source": "a calculated one from the Alexandria database", "space_group": "Fm-3m", "cell": {"a": 8.418}, "sites": [["Ba", "8c", 0.25, 0.25, 0.25], ["Pu", "4a", 0, 0, 0], ["Ru", "4b", 0.5, 0.5, 0.5], ["O", "24e", 0.2572, 0, 0]]}}, "values": {"formation_energy_eV_per_atom": -2.701, "energy_above_hull_meV_per_atom": 1, "cohesive_energy_eV_per_atom": 5.77, "band_gap_eV": 0.0, "states_at_fermi_level_per_eV_per_atom": 0.17, "unenhanced_sommerfeld_coefficient_mJ_per_K2_per_mol_of_atoms": 0.41, "density_g_per_cm3": 8.14, "volume_Å3_per_atom": 14.6, "magnetic_order": "ferrimagnetic", "kind_of_order_is_decided_in_this_method": true, "net_moment_μB_per_formula_unit": 2.0, "formation_energy_with_spin_orbit_eV_per_atom": -2.723, "band_gap_with_spin_orbit_eV": 0.0, "states_at_fermi_level_with_spin_orbit_per_eV_per_atom": 0.17, "dimensions_of_bonding": 3, "is_polar": false, "nearest_neighbours_Å": {"Ru–O": 2.0, "Pu–O": 2.18, "Ba–O": 2.96}, "neighbours": {"Ba": "12 O at 2.96 Å [BaO₁₂ cuboctahedron]", "Pu": "6 O at 2.18 Å [PuO₆ octahedron]", "Ru": "6 O at 2.00 Å [RuO₆ octahedron]", "O": "1 Ru at 2.00 Å, 1 Pu at 2.18 Å and 4 Ba at 2.96 Å"}, "shortest_distances_of_other_pairs_Å": {"Ba–Pu": 3.62, "Ba–Ru": 3.62}, "lowest_mixture_of_other_formulas": [{"formula": "Ba3PuRu2O9", "space_group": "P6_3/mmc", "share_of_atoms": 0.75, "formation_energy_eV_per_atom": -2.489, "structure_is_by_analogy": true}, {"formula": "BaPuO3", "space_group": "Pnma", "share_of_atoms": 0.25, "formation_energy_eV_per_atom": -3.34, "structure_is_from": "the Materials Project"}], "energy_above_that_mixture_meV_per_atom": 1}, "notes_on_the_results": {"notes": ["Through its 12 O, Ba shares faces with 6 Ba, 4 Pu and 4 Ru, and corners with 12 Ba. Through its 6 O, Pu shares faces with 8 Ba, and corners with 6 Ru. Through its 6 O, Ru shares faces with 8 Ba, and corners with 6 Pu.", "The formation energy is relative to bcc Ba, distorted δ-Pu (not its usual form, antiferromagnetic in r²SCAN, unlike the real metal), hcp Ru and O₂ molecules.", "It has no gap, as the valence and conduction bands overlap, by at least 0.54 eV. r²SCAN puts the filled 5f levels of plutonium too high and the empty ones too low, which can close a gap, and then makes its magnetic order unreliable.", "With spin–orbit coupling it has no gap, as the valence and conduction bands, of both spins together, overlap by at least 0.52 eV. Without it there is none, as they overlap by at least 0.54 eV. The two overlaps come from different k-points, so a change in them needn't all be the coupling's."]}, "run_times": {"relaxation_and_ground_state": ["The learned potential PET-OMat, first guess at the structure, which DFT may not use (10 atoms): 9 s on 4 vCPUs (Intel Xeon).", "r²SCAN single point, 10 runs (spin-polarised): from 10 s (10 atoms, 5×5×5 k-mesh, light settings) to 3.2 min (40 atoms, 32 k-points, light settings) on 4 vCPUs (Intel Xeon), summing to 8.4 min.", "r²SCAN single point, 2 runs (spin-polarised): 33 s (40 atoms, 32 k-points, light settings) and 2.8 min (20 atoms, 432 k-points) on 16 vCPUs (Intel Xeon).", "r²SCAN relaxation, 3 runs (spin-polarised): from 31 s (10 atoms, 7×7×7 k-mesh, 6 steps) to 3.2 min (20 atoms, 64 k-points, 8 steps) on 16 vCPUs (Intel Xeon), summing to 6.2 min.", "r²SCAN single point with band energies, 3 runs (10 atoms, 864 k-points, spin-polarised): from 15 s (bands at 26 k-points) to 33 s (bands at 177 k-points) on 16 vCPUs (Intel Xeon), summing to 67 s.", "r²SCAN single point with band energies, 2 runs (10 atoms, 864 k-points, spin-polarised): 49 s (bands at 15 k-points) and 51 s (bands at 20 k-points) on 4 vCPUs (Intel Xeon).", "r²SCAN single point with density of states (10 atoms, 5×5×5 k-mesh, 10×10×10 k-mesh for the density of states, spin-polarised): 18 s on 4 vCPUs (Intel Xeon).", "r²SCAN+SOC single point with density of states (10 atoms, 5×5×5 k-mesh, 10×10×10 k-mesh for the density of states): 88 s on 16 vCPUs (Intel Xeon).", "r²SCAN+SOC single point with band energies (10 atoms, 5×5×5 k-mesh, bands at 15 k-points): 51 s on 16 vCPUs (Intel Xeon).", "Together these used 4.2 vCPU-hours."]}}